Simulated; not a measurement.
{"formula": "BaHoFe2O5", "space_group": "Pmma", "property": "magnetic ordering temperature, exchange couplings and magnons", "method": {"name": "r²SCAN linear response, with a classical Monte Carlo", "program": "Our DFT code and UppASD 6.0.2"}, "notes": ["The spins are turned slightly, with all the electrons free to relax, and the energy is mapped on E = −Σ J e·e over pairs of unit vectors, so a positive J favours parallel spins.", "The magnons are from linear spin-wave theory without anisotropy.", "The response leaves out the U with which the crystal was relaxed.", "The Curie–Weiss temperature is much rougher than an ordering temperature, and can have the wrong sign where couplings compete.", "A coupling's neighbours are the number of such pairs that an atom of its first site has, on average.", "An element's sites are numbered as they come in the structure.", "The remaining notes are on the crystal's structure and ground state.", "Ho is calculated as trivalent, with its 4f electrons held in the core, so their moment and levels are left out. Its PAW file is pslibrary's, regenerated with an added f projector that was set by agreement with VASP.", "In our tests on oxides, the gap in r²SCAN with a U missed measured ones by 0.5 eV on average, and was about as often too wide as too narrow.", "r²SCAN+U can choose the wrong magnetic order, or give one to a crystal that really has none."], "caution": "The crystal's structure or ground state is in some doubt; see the notes after the results.", "values": {"neel_temperature_without_4f_moments_K": 362, "mean_field_temperature_without_4f_moments_K": 611, "curie_weiss_temperature_without_4f_moments_K": -546, "model_keeps_the_order": true, "magnon_bandwidth_meV": 83, "fastest_magnon_speed_km_per_s": 32, "slowest_magnon_speed_km_per_s": 8.4, "mean_spins_with_what_they_induce_μB": {"Fe1": 4.64, "Fe2": 3.72}, "chief_couplings": [{"pair": "Fe1–Fe2", "distance_Å": 3.58, "neighbours": 1, "spins": "opposed", "J_meV": -13.6}, {"pair": "Fe1–Fe2", "distance_Å": 3.97, "neighbours": 1, "spins": "opposed", "J_meV": -5.3}, {"pair": "Fe1–Fe2", "distance_Å": 4.02, "neighbours": 2, "spins": "opposed", "J_meV": -17.2}, {"pair": "Fe1–Fe1", "distance_Å": 3.84, "neighbours": 2, "spins": "opposed", "J_meV": -58.9}, {"pair": "Fe2–Fe2", "distance_Å": 3.84, "neighbours": 2, "spins": "opposed", "J_meV": -32.4}, {"pair": "Fe2–Fe2", "distance_Å": 5.73, "neighbours": 2, "spins": "parallel", "J_meV": -5.0}]}, "structure": {"cell": {"a": 8.042, "b": 3.836, "c": 7.548}, "sites": [["Ba", "2a", 0, 0, 0], ["Ho", "2c", 0, 0, 0.5], ["Fe", "2f", 0.25, 0.5, 0.2561], ["Fe", "2f", 0.25, 0.5, 0.7299], ["O", "2e", 0.25, 0, 0.3159], ["O", "2e", 0.25, 0, 0.6758], ["O", "2f", 0.25, 0.5, 0.0052], ["O", "4j", 0.0125, 0.5, 0.3144]], "relaxed_in": "r²SCAN+U (U = 2.5 eV on Fe)", "starting_structure": "a measured one from the Crystallography Open Database"}, "ground_state": {"method": "r²SCAN+U", "program": "our DFT code", "energy_above_hull_meV_per_atom": 14, "magnetic_order_without_4f_moments": "antiferromagnetic"}, "notes_on_the_results": {"notes": ["In this calculation it is an insulator, with a gap of 0.46 eV. That is judged on a k-mesh, between whose points so narrow a gap may close. The moment on O3 (0.15 μB) counts as induced, and not as a spin. Induced moments are by Hirshfeld's partitioning. The 4f spins of Ho are left out, since those electrons are held in the core. So these results are for the other spins alone. In the real crystal the 4f spins couple to those, which can change the order, its temperature and its magnons, most where the other spins' own couplings are weak.", "All of one atom's couplings add up to: Fe1 +184, Fe2 +109 meV. In such a sum each counts as positive where it favours this order. The model fades them out between 7 and 14 Å, and each sum is of the faded ones, though the chief couplings are given whole. In the model, parallel spins lie 143 meV per spin above this order, with the structure held.", "In the model this order is stable against every small turn, so no spiral, canting or other order lies lower.", "The response is on a k-mesh of 54 points, with a smearing of 0.05 eV.", "With the same couplings, quantum spins that all had one S would have mean-field and Curie–Weiss temperatures (S + 1)/S times as large as these classical ones. But the model's moments differ in size, and if the real spins do too, no such factor holds.", "For Cr, Mn, Fe and Ni, r²SCAN's couplings are usually too strong (judging by Alaei et al., arXiv:2504.15764). Classical spins order too low, which partly hides that in the temperature.", "The remaining notes are on the crystal's structure and ground state.", "The lowest calculated mixture of competing phases rests on the fitted energy of Fe, with which that metal's compounds are usually off by 0.1 eV for each of its atoms, and seldom by over 0.3. Alloys and other metal-rich compounds of Fe are left out in r²SCAN+U, and one of them might lower the mixture."]}, "run_times": {"this_property": ["Our DFT code, r²SCAN single point (36 atoms, 36 k-points, spin-polarised, light settings): 37 s on 16 vCPUs (AMD EPYC).", "Our DFT code, r²SCAN single point with exchange couplings (36 atoms, 54 k-points, spin-polarised): 4.9 min on 16 vCPUs (Intel Xeon).", "UppASD, classical Heisenberg Monte Carlo temperature scan with the model's ground state and spin waves (8 spins and 752 couplings per cell, supercells of some thousands of spins): 1.9 min on 2 vCPUs (AMD EPYC).", "Together these used 92 vCPU-minutes."]}}